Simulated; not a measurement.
{"formula": "Y3Fe5O12", "space_group": "Ia-3d", "property": "relaxed structure and ground state", "method": {"name": "r²SCAN+U (U = 2.5 eV on Fe)", "program": "dft", "in_general": "The crystal is relaxed with density functional theory in a plane-wave PAW code, using r²SCAN+U, with spin. That is r²SCAN, a meta-GGA functional, with Dudarev's U of 1.4 eV on Ti, 1 eV on V, 1 eV on Cr, 1.7 eV on Mn, 2.5 eV on Fe, 2.3 eV on Co, 2.4 eV on Ni, 2.7 eV on Mo and 3 eV on W. DFT starts from a learned potential's guess (PET-MAD or PET-OMat) where that lies near the starting structure, and from the starting structure too where the guess goes far. A few collinear magnetic orders are tried wherever a moment survives, and the relaxation keeps the starting symmetry unless such an order, or an order of the orbitals, lowers it. All this is at 0 K, for perfectly ordered crystals, without zero-point energy, spin–orbit coupling or long-range dispersion forces. Each U acts on the metal's d orbitals, made orthogonal to its neighbours' orbitals. Shinagawa et al. fitted the values to oxides' enthalpies and cathodes' voltages (2026, arXiv:2611.35542), and we refitted V's and Fe's to measured enthalpies, since theirs act on other orbitals and are too strong on these. With a U the d electrons can settle in several states. So where a magnetic ion's electrons have a choice of orbitals, or a magnet has little or no gap, the DFT code searches for the lowest state within the cell. Where its orbitals have less symmetry than the crystal, the atoms are free to follow. Bonding puts some charge into orbitals that are formally empty, most often under 0.4 of an electron for each orbital and spin, but up to about 0.75 in those that point at the anions around trivalent or tetravalent Mn or Ni. So a d shell's printed occupations add up to more than its ion's count, by about 0.3 for a divalent ion in an oxide, 1 for a trivalent one, 2 for a tetravalent one, and 2 to 4.5 where it is formally empty.", "caveats": ["The reference energies of O₂, F₂, Cl₂ and each metal with a U, and most values of U, were fitted to measured formation enthalpies, which may have included this crystal's.", "Iron's U was chosen here to suit measured enthalpies, one measured voltage and the measured band gap of Fe₂O₃."]}, "values": {"volume_Å3_per_atom": 11.9, "density_g_per_cm3": 5.15, "formation_energy_eV_per_atom": -2.583, "band_gap_eV": 2.24, "least_direct_gap_eV": 2.35, "magnetic_order": "ferrimagnetic", "net_spin_moment_μB_per_formula_unit": 5.0, "largest_atomic_spin_moment_μB": 3.98}, "structure": {"cell": {"a": 12.394}, "sites": [["Y", "24c", 0.125, 0, 0.25], ["Fe", "16a", 0, 0, 0], ["Fe", "24d", 0.375, 0, 0.25], ["O", "96h", 0.0268, 0.0568, 0.6507]], "relaxed_in": "r²SCAN+U (U = 2.5 eV on Fe)", "starting_structure": "a measured one from the Crystallography Open Database", "before_relaxation": {"space_group": "Ia-3d", "cell": {"a": 12.375}, "sites": [["Y", "24c", 0.125, 0, 0.25], ["Fe", "16a", 0, 0, 0], ["Fe", "24d", 0.375, 0, 0.25], ["O", "96h", 0.0269, 0.057, 0.6501]]}}, "measured": ["Measured at an unlisted temperature: a = 12.375 Å (Nakatsuka et al., Acta Crystallographica B, 1995; COD 2101364). The relaxed volume is 0.5% larger. In the measured cell, the relaxed fractional coordinates put every atom within 0.01 Å of its measured place."], "notes_on_the_results": {"notes": ["Relaxed Y₃Fe₅O₁₂: space group Ia-3d, 80 atoms in the primitive cell, 11.90 Å³ per atom, 5.15 g/cm³", "Neighbours: Y has 8 O (4 at 2.36 and 4 at 2.44 Å). Fe1 has 6 O at 2.02 Å [FeO₆ octahedron, angles 84 to 96°]. Fe2 has 4 O at 1.87 Å [FeO₄ tetrahedron, angles 99 to 115°]. O has 2 Fe at 1.87 and 2.02 Å (126° apart) and 2 Y at 2.36 and 2.44 Å. The shortest Y–Fe distance is 3.10 Å, Fe–Fe 3.46 Å and Y–Y 3.79 Å.", "Formation energy: −2.583 eV per atom, from hcp Y (space group P6_3/mmc, ferromagnetic in r²SCAN, unlike the real metal; the moments lower it by about 40 meV per atom), Fe's fitted energy and O₂'s fitted energy.", "Magnetism: ferrimagnetic, with a net moment of 5.00 μB per formula unit (μ₀M = 0.245 T). Spins are opposed in all of the Fe1–Fe2 pairs at 3.46 Å and in none of the Fe2–Fe2 pairs at 3.79 Å. The moments within atomic spheres, whose radii are about 0.4 of each atom's shortest bond and so grow with it, are Fe1 −3.98, Fe2 3.71, O 0.07 μB.", "This is the lowest state found from 79 collinear starts. On the structure relaxed from parallel spins, rougher runs with fewer k-points give the states these energies in meV per Fe, by the share of pairs that are opposed: this order (all of Fe1–Fe2 at 3.47 Å, none of Fe2–Fe2 at 3.81 Å and none of Fe1–Fe1 at 5.38 Å), −185; 5/6 of Fe1–Fe2 at 3.47 Å, 1/4 of Fe2–Fe2 at 3.81 Å and 1/4 of Fe1–Fe1 at 5.38 Å, −161; 3/4 of Fe1–Fe2 at 3.47 Å, half of Fe2–Fe2 at 3.81 Å and 5/8 of Fe1–Fe1 at 5.38 Å, −151; parallel, 0. With each relaxed and with the full k-points, this state lies 191 meV per Fe below parallel spins. The list leaves out further states, from −149 up.", "Occupations of the d shells' natural orbitals, out of 1 for each spin, with U = 2.5 eV on Fe: Fe1, majority 1.00 × 3, 0.99 × 2 and minority 0.27 × 2, 0.09 × 3; Fe2, majority 1.00, 0.99 × 4 and minority 0.23 × 2, 0.19, 0.14, 0.12.", "Band gap (r²SCAN+U): 2.24 eV, from the top of the valence bands at Γ in the majority spin to the bottom of the conduction bands at Γ in the other. The least direct gap within one spin is 2.35 eV, at Γ."]}, "run_times": {"this_calculation": ["The learned potential PET-OMat, first guess at the structure, which DFT may not use (80 atoms): 10 s on 4 vCPUs (Intel Xeon).", "r²SCAN+U single point, 35 runs (80 atoms, spin-polarised): from 5 s (2×2×2 k-mesh, light settings) to 15 s (3×3×3 k-mesh) on one H100 GPU, summing to 4.9 min.", "r²SCAN+U single point, 20 runs (80 atoms, 2×2×2 k-mesh, light settings): from 42 s to 5.2 min (spin-polarised) on 4 vCPUs, summing to 48 min.", "r²SCAN+U single point, 28 runs (spin-polarised): from 29 s to 3.9 min (both of those: 80 atoms, 2×2×2 k-mesh, light settings) on 16 vCPUs, summing to 39 min.", "r²SCAN+U relaxation, 2 runs (80 atoms, 3×3×3 k-mesh, spin-polarised, 5 steps): 24 s each on one H100 GPU.", "r²SCAN+U single point with band energies, 3 runs (80 atoms, 4×4×4 k-mesh, spin-polarised): from 88 s (bands at 2 k-points) to 2.7 min (bands at 8 k-points) on 16 vCPUs (AMD EPYC), summing to 6.3 min.", "Together these used 15 vCPU-hours and 5.7 min of an H100."]}}